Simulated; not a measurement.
{"material": "HfGe on InAlAs₂(110)", "family": "metallic compounds on III–V and II–VI semiconductors", "design": {"semiconductor": "InAlAs2", "face": "(110)", "contact": "HfGe"}, "name": "HfGe on InAlAs₂(110)", "semiconductor": "InAlAs2", "semiconductor_face": "(110)", "contact": "HfGe", "contact_structure": "FeB type", "contact_space_group": "Pnma", "spin": "none, so any magnetic order is left out", "terminating_element": null, "segregated_element": null, "method": "Periodic cells of alternating semiconductor and contact, each with two interfaces and its own orientation of the contact, which takes the strain. The learned potential PET-MAD chose each cell's endings and arrangement. Our DFT code then relaxed all but the semiconductor's middle in r²SCAN (with that build's own PAW datasets, at 480 eV). That build's own runs of the bulk crystals set its energies and levels against tables of the crystals' lattices, energies of formation and HSE06 band edges. Those tables and the comparison with measurements were made beforehand, with older builds of our DFT code. A barrier joins r²SCAN's Fermi level to the bulk's HSE06 band edges through the electrostatic potential in that middle, with spin–orbit coupling in the valence edge. It and the interface energy are means of the cell's two interfaces. The interface energy is against the bulk semiconductor and the strained contact, whose strain energy is the learned potential's, at the chemical potentials given, which are in the middle of any range that is left free, and against the pure element for any added atoms. That with no reservoir has each cell at the potentials that favour it least, of those that the two crystals allow with the difference between the two mixed elements held as given. A relaxation has settled once its forces are under 0.12 eV/Å and the next step promises under 0.03 eV, or once they are under 0.35 eV/Å and two steps have gained under 0.03 eV.", "check_against_measurements": {"summary": "This method failed its comparison with measurements on such contacts. Against 47 published barriers of cleanly laid contacts on III–V crystals, nearly all pure metals and two on an antimony-covered face, it was 0.30 eV off (root mean square), and 0.19 eV too low on average. The difference between two contacts on one crystal was 0.22 eV off, which is worse than the 0.17 eV of predicting none, though the difference between two semiconductors under one metal did beat that. These compounds, the ordered alloys and interface energies are unchecked. So these values are this method's, and aren't known to be a real contact's.", "properties": {}}, "notes": ["arsenic's chemical potential is against its layers as r²SCAN relaxed them, which lie much further apart than in grey arsenic", "every interface is clean and at 0 K; the search lets the outer 3 to 4 Å of each crystal mix, which for a reactive metal can take up most or all of the contact, as that may be only 11 Å thick", "the search is short and can miss the lowest arrangement, and the barriers have no image lowering or band bending", "the k-mesh is shifted to leave out the zone's centre, so states at a band's very edge aren't sampled; a negative barrier means that the Fermi level lies in the band, and its size is rough", "VASP supplied the band edges' small steps from the k-mesh to the true extrema, and the spin–orbit shift", "the two mixed elements' chemical potentials differ as the energies of formation of InAs and AlAs do, or as nearly as the contact allows", "InAlAs₂ is an ordered crystal, which stands for the alloy with equal parts"], "caution": "Some of these results are doubtful; see the notes after them.", "electron_barrier_eV": 0.36, "hole_barrier_eV": 1.0, "hse06_band_gap_eV": 1.36, "interface_energy_J_per_m2": 0.94, "interface_energy_with_no_reservoir_J_per_m2": 1.24, "values_are": "means over the cells", "cells_without_a_result": 0, "barrier_standard_error_eV": 0.1, "barrier_standard_error_is": "from the 0.14 eV by which such a contact's cells usually scatter", "chemical_potentials_against_the_elements_eV": {"In": -0.37, "Al": -0.85, "As": -0.37, "Hf": -0.69, "Ge": -0.69}, "cells": [{"contact_face": "(101)", "contact_strains_percent": [0.6, -5.2], "area_angstrom2": 98.1, "formula": "Al20As48Ge38Hf44In22", "electron_barrier_eV": 0.27, "hole_barrier_eV": 1.09, "interface_energy_J_per_m2": 0.93, "rough_electron_barriers_at_the_semiconductors_upper_and_lower_faces_from_the_field_in_its_middle_eV": [0.16, 0.37], "k_mesh": [4, 2, 1], "largest_force_eV_per_angstrom": 0.04, "relaxation_settled": true, "thickest_mixed_layer_angstrom": 0.1, "contact_atoms": 82, "contact_atoms_over_3.6_angstrom_from_the_semiconductors": 58, "structure_from_the_learned_potential": {"lattice_angstrom": [[8.311, 0.0, 0.0], [0.0, 11.803, 0.0], [-0.519, 2.352, 38.476]], "species": ["Ge", "Ge", "Ge", "Hf", "Hf", "Hf", "Ge", "Ge", "Ge", "Ge", "Ge", "Ge", "Hf", "Hf", "Hf", "Ge", "Ge", "Ge", "Hf", "Hf", "Hf", "Hf", "Hf", "As", "As", "As", "As", "As", "As", "In", "As", "In", "In", "In", "Al", "Al", "Al", "Al", "As", "As", "As", "As", "As", "As", "As", "As", "In", "In", "In", "In", "Al", "As", "Al", "As", "Al", "As", "Al", "As", "As", "As", "As", "As", "In", "In", "In", "In", "Al", "As", "Al", "As", "Al", "As", "Al", "As", "As", "As", "As", "As", "In", "In", "In", "In", "Al", "As", "Al", "As", "Al", "As", "Al", "As", "As", "As", "As", "As", "In", "In", "In", "In", "Al", "Al", "Al", "As", "As", "Al", "As", "As", "As", "As", "In", "In", "As", "As", "Hf", "Hf", "As", "Ge", "Ge", "Hf", "Hf", "Hf", "Hf", "Hf", "Hf", "Hf", "Ge", "Ge", "Hf", "Hf", "Ge", "Hf", "Ge", "Ge", "Ge", "Ge", "Ge", "Ge", "Hf", "Hf", "Hf", "Ge", "Ge", "Ge", "Hf", "Hf", "Hf", "Hf", "Hf", "Hf", "Ge", "Ge", "Ge", "Hf", "Hf", "Hf", "Ge", "Ge", "Ge", "Ge", "Ge", "Ge", "Hf", "Hf", "Hf", "Ge", "Ge", "Ge", "Hf", "Hf", "Hf", "Hf", "Hf", "Hf"], "cartesian_positions_angstrom": [[5.487, 6.131, -14.82], [5.518, 10.078, -14.78], [5.507, 2.182, -14.716], [3.665, 8.113, -14.803], [3.69, 4.165, -14.748], [3.67, 0.214, -14.721], [0.911, 4.196, -14.412], [0.83, 8.107, -14.43], [0.904, 0.212, -14.367], [2.229, 6.204, -13.419], [2.32, 2.228, -13.371], [2.223, 9.918, -13.334], [7.751, 6.131, -13.237], [7.853, 2.243, -13.21], [7.76, 10.084, -13.14], [5.959, 8.102, -12.958], [6.106, 0.319, -12.732], [6.053, 4.136, -12.764], [4.418, 6.083, -12.06], [4.465, 10.154, -12.059], [4.461, 2.212, -11.86], [1.748, 0.135, -11.604], [1.562, 4.316, -11.474], [-0.017, 6.707, -10.692], [0.131, 1.975, -10.695], [4.177, 8.137, -10.392], [3.967, 11.795, -9.987], [3.782, 4.714, -9.8], [0.199, 10.524, -9.617], [6.197, 2.892, -9.521], [8.25, 4.729, -9.277], [6.613, 8.585, -9.495], [1.766, 8.404, -9.469], [2.509, 2.314, -9.404], [8.28, 11.72, -7.356], [4.119, 5.83, -7.353], [4.184, 11.865, -7.3], [-0.008, 5.925, -7.161], [6.268, 1.381, -7.304], [6.215, 7.224, -7.258], [2.076, 7.185, -7.198], [2.049, 1.263, -7.134], [8.311, 10.455, -5.194], [8.311, 4.554, -5.194], [4.156, 10.455, -5.194], [4.156, 4.554, -5.194], [6.233, 8.852, -5.194], [6.233, 2.951, -5.194], [2.078, 8.852, -5.194], [2.078, 2.951, -5.194], [8.311, 0.0, -3.117], [6.233, 7.249, -3.117], [8.311, 5.901, -3.117], [6.233, 1.348, -3.117], [4.156, 0.0, -3.117], [2.078, 7.249, -3.117], [4.156, 5.901, -3.117], [2.078, 1.348, -3.117], [8.311, 10.455, -1.039], [8.311, 4.554, -1.039], [4.156, 10.455, -1.039], [4.156, 4.554, -1.039], [6.233, 8.852, -1.039], [6.233, 2.951, -1.039], [2.078, 8.852, -1.039], [2.078, 2.951, -1.039], [8.311, 0.0, 1.039], [6.233, 7.249, 1.039], [8.311, 5.901, 1.039], [6.233, 1.348, 1.039], [4.156, 0.0, 1.039], [2.078, 7.249, 1.039], [4.156, 5.901, 1.039], [2.078, 1.348, 1.039], [8.311, 10.455, 3.117], [8.311, 4.554, 3.117], [4.156, 10.455, 3.117], [4.156, 4.554, 3.117], [6.233, 8.852, 3.117], [6.233, 2.951, 3.117], [2.078, 8.852, 3.117], [2.078, 2.951, 3.117], [8.311, 0.0, 5.194], [6.233, 7.249, 5.194], [8.311, 5.901, 5.194], [6.233, 1.348, 5.194], [4.156, 0.0, 5.194], [2.078, 7.249, 5.194], [4.156, 5.901, 5.194], [2.078, 1.348, 5.194], [4.222, 10.35, 7.246], [8.277, 10.426, 7.19], [4.157, 4.563, 7.234], [8.268, 4.545, 7.345], [2.062, 3.008, 7.199], [2.038, 8.882, 7.25], [6.218, 2.916, 7.352], [6.306, 8.711, 7.395], [4.322, 11.947, 9.048], [4.119, 6.127, 9.127], [8.277, 11.73, 9.228], [2.126, 1.244, 9.164], [1.958, 7.312, 9.339], [8.271, 5.87, 9.442], [6.326, 1.389, 9.624], [6.22, 7.319, 9.669], [4.236, 4.626, 11.014], [7.732, 10.168, 11.06], [2.222, 2.702, 11.29], [1.142, 8.21, 11.693], [0.524, 4.795, 11.893], [0.779, 0.685, 12.331], [6.234, 8.473, 12.306], [6.378, 0.466, 12.344], [4.413, 10.444, 12.372], [4.425, 6.557, 12.525], [4.666, 2.439, 12.635], [6.306, 4.562, 12.686], [2.949, 4.555, 13.641], [3.033, 0.601, 13.671], [3.1, 8.52, 13.785], [0.346, 10.355, 13.872], [0.279, 2.693, 14.03], [0.298, 6.495, 14.03], [7.116, 8.483, 14.925], [7.179, 0.572, 15.006], [5.27, 6.531, 15.142], [5.283, 10.431, 15.076], [7.116, 4.584, 15.207], [5.304, 2.559, 15.212], [2.465, 2.576, 15.517], [2.473, 6.505, 15.535], [2.442, 10.479, 15.514], [3.915, 0.583, 16.433], [3.905, 4.552, 16.432], [3.916, 8.501, 16.461], [1.091, 0.616, 16.818], [1.102, 4.554, 16.853], [1.096, 8.489, 16.786], [7.57, 2.576, 16.854], [7.56, 6.544, 16.831], [7.548, 10.435, 16.77], [6.094, 0.608, 17.932], [6.086, 4.555, 17.967], [6.09, 8.49, 17.945], [3.392, 2.576, 18.286], [3.39, 6.516, 18.302], [3.372, 10.46, 18.298], [1.905, 0.627, 19.404], [1.936, 4.543, 19.429], [1.896, 8.48, 19.382], [0.063, 2.599, 19.442], [0.061, 6.499, 19.432], [0.044, 10.457, 19.398], [5.568, 2.578, 19.809], [5.568, 6.515, 19.811], [5.56, 10.455, 19.784], [7.002, 0.629, 20.723], [7.006, 4.549, 20.761], [6.992, 8.473, 20.716], [4.19, 0.616, 21.096], [4.202, 4.548, 21.128], [4.177, 8.487, 21.067], [2.352, 2.584, 21.149], [2.343, 6.512, 21.132], [2.327, 10.458, 21.09], [0.868, 0.62, 22.241], [0.884, 4.545, 22.264], [0.866, 8.496, 22.209], [6.48, 2.586, 22.617], [6.461, 6.511, 22.614], [6.442, 10.455, 22.55]]}, "structure_relaxed_in_r2scan": {"lattice_angstrom": [[8.311, 0.0, 0.0], [0.0, 11.803, 0.0], [-0.508, 2.332, 38.536]], "species": ["Ge", "Ge", "Ge", "Hf", "Hf", "Hf", "Ge", "Ge", "Ge", "Ge", "Ge", "Ge", "Hf", "Hf", "Hf", "Ge", "Ge", "Ge", "Hf", "Hf", "Hf", "Hf", "Hf", "As", "As", "As", "As", "As", "As", "In", "As", "In", "In", "In", "Al", "Al", "Al", "Al", "As", "As", "As", "As", "As", "As", "As", "As", "In", "In", "In", "In", "Al", "As", "Al", "As", "Al", "As", "Al", "As", "As", "As", "As", "As", "In", "In", "In", "In", "Al", "As", "Al", "As", "Al", "As", "Al", "As", "As", "As", "As", "As", "In", "In", "In", "In", "Al", "As", "Al", "As", "Al", "As", "Al", "As", "As", "As", "As", "As", "In", "In", "In", "In", "Al", "Al", "Al", "As", "As", "Al", "As", "As", "As", "As", "In", "In", "As", "As", "Hf", "Hf", "As", "Ge", "Ge", "Hf", "Hf", "Hf", "Hf", "Hf", "Hf", "Hf", "Ge", "Ge", "Hf", "Hf", "Ge", "Hf", "Ge", "Ge", "Ge", "Ge", "Ge", "Ge", "Hf", "Hf", "Hf", "Ge", "Ge", "Ge", "Hf", "Hf", "Hf", "Hf", "Hf", "Hf", "Ge", "Ge", "Ge", "Hf", "Hf", "Hf", "Ge", "Ge", "Ge", "Ge", "Ge", "Ge", "Hf", "Hf", "Hf", "Ge", "Ge", "Ge", "Hf", "Hf", "Hf", "Hf", "Hf", "Hf"], "cartesian_positions_angstrom": [[5.504, 6.139, -14.839], [5.521, 10.104, -14.832], [5.523, 2.224, -14.774], [3.69, 8.121, -14.846], [3.695, 4.185, -14.781], [3.688, 0.252, -14.746], [0.888, 4.235, -14.446], [0.821, 8.118, -14.456], [0.904, 0.247, -14.421], [2.241, 6.236, -13.413], [2.335, 2.268, -13.378], [2.239, 9.933, -13.358], [7.756, 6.15, -13.248], [7.845, 2.266, -13.225], [7.776, 10.123, -13.21], [5.996, 8.138, -12.987], [6.072, 0.332, -12.846], [6.053, 4.184, -12.722], [4.434, 6.185, -12.058], [4.487, 10.157, -12.097], [4.475, 2.227, -11.879], [1.768, 0.153, -11.64], [1.546, 4.323, -11.495], [-0.048, 6.682, -10.644], [0.137, 1.942, -10.699], [4.168, 8.225, -10.339], [3.924, 11.846, -9.999], [3.781, 4.779, -9.825], [0.179, 10.534, -9.612], [6.194, 2.844, -9.549], [8.25, 4.69, -9.242], [6.602, 8.609, -9.461], [1.734, 8.396, -9.448], [2.496, 2.377, -9.403], [8.285, 11.728, -7.364], [4.118, 5.839, -7.382], [4.181, 11.879, -7.327], [-0.007, 5.93, -7.154], [6.27, 1.374, -7.292], [6.218, 7.22, -7.242], [2.072, 7.186, -7.175], [2.049, 1.279, -7.14], [8.311, 10.455, -5.194], [8.311, 4.554, -5.194], [4.156, 10.455, -5.194], [4.156, 4.554, -5.194], [6.233, 8.852, -5.194], [6.233, 2.951, -5.194], [2.078, 8.852, -5.194], [2.078, 2.951, -5.194], [8.311, 0.0, -3.117], [6.233, 7.249, -3.117], [8.311, 5.901, -3.117], [6.233, 1.348, -3.117], [4.156, 0.0, -3.117], [2.078, 7.249, -3.117], [4.156, 5.901, -3.117], [2.078, 1.348, -3.117], [8.311, 10.455, -1.039], [8.311, 4.554, -1.039], [4.156, 10.455, -1.039], [4.156, 4.554, -1.039], [6.233, 8.852, -1.039], [6.233, 2.951, -1.039], [2.078, 8.852, -1.039], [2.078, 2.951, -1.039], [8.311, 0.0, 1.039], [6.233, 7.249, 1.039], [8.311, 5.901, 1.039], [6.233, 1.348, 1.039], [4.156, 0.0, 1.039], [2.078, 7.249, 1.039], [4.156, 5.901, 1.039], [2.078, 1.348, 1.039], [8.311, 10.455, 3.117], [8.311, 4.554, 3.117], [4.156, 10.455, 3.117], [4.156, 4.554, 3.117], [6.233, 8.852, 3.117], [6.233, 2.951, 3.117], [2.078, 8.852, 3.117], [2.078, 2.951, 3.117], [8.311, 0.0, 5.194], [6.233, 7.249, 5.194], [8.311, 5.901, 5.194], [6.233, 1.348, 5.194], [4.156, 0.0, 5.194], [2.078, 7.249, 5.194], [4.156, 5.901, 5.194], [2.078, 1.348, 5.194], [4.222, 10.346, 7.228], [8.296, 10.428, 7.188], [4.162, 4.559, 7.234], [8.258, 4.55, 7.332], [2.059, 3.008, 7.214], [2.043, 8.871, 7.27], [6.218, 2.901, 7.364], [6.322, 8.727, 7.39], [4.304, 11.973, 9.018], [4.122, 6.112, 9.149], [8.278, 11.721, 9.257], [2.113, 1.269, 9.191], [1.972, 7.306, 9.357], [8.268, 5.891, 9.44], [6.322, 1.364, 9.599], [6.204, 7.349, 9.64], [4.224, 4.569, 11.02], [7.836, 10.13, 11.093], [2.173, 2.709, 11.34], [1.176, 8.171, 11.729], [0.447, 4.832, 11.851], [0.728, 0.651, 12.293], [6.227, 8.475, 12.31], [6.354, 0.459, 12.365], [4.408, 10.426, 12.397], [4.42, 6.565, 12.524], [4.649, 2.429, 12.619], [6.266, 4.576, 12.706], [2.904, 4.57, 13.618], [3.001, 0.581, 13.661], [3.112, 8.524, 13.795], [0.349, 10.315, 13.868], [0.256, 2.724, 13.949], [0.257, 6.494, 14.002], [7.108, 8.473, 14.96], [7.205, 0.594, 15.015], [5.266, 6.524, 15.151], [5.303, 10.452, 15.112], [7.109, 4.572, 15.211], [5.297, 2.562, 15.178], [2.435, 2.586, 15.472], [2.446, 6.507, 15.508], [2.44, 10.475, 15.517], [3.939, 0.602, 16.441], [3.913, 4.543, 16.431], [3.945, 8.501, 16.484], [1.084, 0.624, 16.799], [1.087, 4.554, 16.845], [1.101, 8.491, 16.784], [7.556, 2.582, 16.847], [7.561, 6.548, 16.828], [7.552, 10.44, 16.796], [6.104, 0.612, 17.958], [6.085, 4.566, 17.982], [6.098, 8.488, 17.978], [3.381, 2.585, 18.277], [3.385, 6.508, 18.295], [3.372, 10.463, 18.292], [1.906, 0.629, 19.403], [1.928, 4.545, 19.438], [1.907, 8.482, 19.395], [0.074, 2.594, 19.433], [0.076, 6.506, 19.428], [0.073, 10.457, 19.412], [5.551, 2.584, 19.812], [5.554, 6.521, 19.822], [5.551, 10.458, 19.793], [7.032, 0.623, 20.735], [7.036, 4.552, 20.759], [7.028, 8.481, 20.732], [4.188, 0.617, 21.107], [4.195, 4.548, 21.128], [4.184, 8.497, 21.092], [2.349, 2.583, 21.162], [2.353, 6.524, 21.142], [2.338, 10.463, 21.11], [0.881, 0.607, 22.281], [0.9, 4.562, 22.293], [0.889, 8.503, 22.247], [6.493, 2.594, 22.602], [6.478, 6.512, 22.588], [6.456, 10.452, 22.552]]}}, {"contact_face": "(010)", "contact_strains_percent": [3.6, -4.4], "area_angstrom2": 73.6, "formula": "Al18As39Ge32Hf33In21", "electron_barrier_eV": 0.46, "hole_barrier_eV": 0.9, "interface_energy_J_per_m2": 0.95, "k_mesh": [4, 4, 1], "largest_force_eV_per_angstrom": 0.087, "relaxation_settled": true, "thickest_mixed_layer_angstrom": 0.2, "contact_atoms": 65, "contact_atoms_over_3.6_angstrom_from_the_semiconductors": 48, "structure_from_the_learned_potential": {"lattice_angstrom": [[4.156, 5.901, 0.0], [-8.311, 5.901, 0.0], [1.125, -0.077, 43.429]], "species": ["Ge", "Ge", "Hf", "Hf", "Ge", "Ge", "Hf", "Hf", "Hf", "Hf", "Hf", "Ge", "Ge", "Ge", "Hf", "Ge", "In", "Hf", "As", "In", "As", "In", "As", "As", "Al", "As", "As", "Al", "Al", "As", "As", "In", "As", "In", "In", "Al", "Al", "Al", "As", "As", "As", "As", "As", "As", "In", "In", "In", "Al", "As", "Al", "As", "Al", "As", "As", "As", "As", "In", "In", "In", "Al", "As", "Al", "As", "Al", "As", "As", "As", "As", "In", "In", "In", "Al", "As", "Al", "As", "Al", "As", "As", "As", "As", "In", "In", "In", "Al", "Al", "Al", "As", "As", "As", "In", "In", "As", "As", "As", "In", "Ge", "Ge", "Hf", "Ge", "Ge", "Hf", "Hf", "Hf", "Hf", "Hf", "Hf", "Ge", "Ge", "Ge", "Ge", "Hf", "Ge", "Ge", "Ge", "Ge", "Hf", "Hf", "Hf", "Hf", "Hf", "Hf", "Ge", "Ge", "Ge", "Ge", "Hf", "Hf", "Ge", "Ge", "Ge", "Ge", "Hf", "Hf", "Hf", "Hf", "Hf", "Hf", "Ge", "Ge", "Ge", "Ge", "Hf", "Hf"], "cartesian_positions_angstrom": [[-6.165, 5.82, -17.984], [0.822, 5.215, -17.98], [-5.884, 8.795, -17.956], [-0.578, 0.626, -17.93], [-1.934, 2.89, -17.899], [-3.319, 8.244, -17.89], [-4.762, 3.574, -17.896], [-1.742, 5.861, -17.846], [0.795, 7.216, -16.168], [-4.358, 6.458, -16.092], [-3.224, 10.331, -16.004], [2.356, 4.912, -16.003], [-2.925, 4.109, -15.898], [-1.845, 7.948, -15.843], [-0.134, 3.652, -15.824], [-6.94, 7.258, -15.828], [-1.069, 1.154, -14.238], [-1.782, 5.928, -14.078], [-4.363, 5.073, -13.66], [-6.155, 8.861, -13.579], [-4.054, 10.54, -13.446], [0.18, 8.319, -13.43], [-0.243, 4.113, -13.098], [-1.959, 7.295, -11.631], [-4.147, 6.038, -11.427], [1.976, 7.243, -11.467], [-6.247, 7.323, -11.43], [-4.16, 11.849, -11.364], [0.004, 5.762, -11.254], [-4.107, 4.594, -9.415], [-4.153, 10.454, -9.341], [-2.034, 8.897, -9.443], [-0.036, 4.477, -9.205], [-2.106, 2.896, -9.357], [-6.236, 8.864, -9.319], [-4.143, 5.897, -7.279], [-4.143, 11.8, -7.252], [-0.02, 5.919, -7.223], [-2.081, 7.285, -7.34], [-6.218, 7.235, -7.273], [2.073, 7.225, -7.267], [-4.156, 4.554, -5.194], [-4.156, 10.455, -5.194], [-0.0, 4.554, -5.194], [-2.078, 8.852, -5.194], [2.078, 2.951, -5.194], [-2.078, 2.951, -5.194], [-4.156, 5.901, -3.117], [-2.078, 7.249, -3.117], [4.156, 5.901, -3.117], [-6.233, 7.249, -3.117], [-0.0, 5.901, -3.117], [2.078, 7.249, -3.117], [-4.156, 4.554, -1.039], [-4.156, 10.455, -1.039], [-0.0, 4.554, -1.039], [-2.078, 8.852, -1.039], [2.078, 2.951, -1.039], [-2.078, 2.951, -1.039], [-4.156, 5.901, 1.039], [-2.078, 7.249, 1.039], [4.156, 5.901, 1.039], [-6.233, 7.249, 1.039], [-0.0, 5.901, 1.039], [2.078, 7.249, 1.039], [-4.156, 4.554, 3.117], [-4.156, 10.455, 3.117], [-0.0, 4.554, 3.117], [-2.078, 8.852, 3.117], [-6.233, 8.852, 3.117], [-2.078, 2.951, 3.117], [-4.156, 5.901, 5.194], [-2.078, 7.249, 5.194], [4.156, 5.901, 5.194], [-6.233, 7.249, 5.194], [0.0, 5.901, 5.194], [2.078, 7.249, 5.194], [0.032, 4.566, 7.263], [-4.155, 4.549, 7.292], [-4.191, 10.438, 7.289], [-2.101, 8.877, 7.236], [-2.047, 2.978, 7.245], [-6.245, 8.806, 7.302], [0.024, 5.992, 9.268], [-4.183, 5.92, 9.354], [-4.158, 11.712, 9.403], [-2.103, 7.252, 9.307], [2.143, 7.26, 9.325], [-6.276, 7.225, 9.416], [-1.859, 3.084, 11.266], [-2.1, 8.956, 11.261], [0.069, 4.862, 11.381], [-4.093, 4.586, 11.474], [-4.11, 10.596, 11.665], [1.741, 2.754, 11.662], [-5.044, 5.927, 13.685], [-2.0, 8.006, 13.782], [-7.772, 6.431, 13.827], [-0.975, 2.788, 13.847], [2.115, 5.206, 13.872], [-4.624, 8.76, 13.902], [-0.511, 5.672, 13.95], [-3.664, 3.552, 13.966], [-2.031, 10.142, 15.722], [-3.211, 6.442, 15.75], [0.964, 3.546, 15.806], [-5.954, 7.2, 15.776], [-4.623, 10.703, 15.803], [-0.492, 7.709, 15.822], [-1.804, 4.215, 15.842], [2.063, 7.132, 15.877], [-5.03, 5.748, 17.727], [-0.854, 2.787, 17.768], [-2.172, 8.146, 17.709], [1.984, 5.163, 17.79], [-0.586, 5.766, 17.775], [-4.734, 8.718, 17.747], [-3.63, 3.51, 17.76], [-7.773, 6.455, 17.759], [-2.083, 10.105, 19.673], [2.062, 7.154, 19.691], [-0.503, 7.738, 19.692], [-4.648, 10.684, 19.686], [-1.811, 4.235, 19.701], [-5.948, 7.19, 19.683], [-3.2, 6.474, 19.672], [0.948, 3.512, 19.719], [-5.02, 5.73, 21.612], [-0.889, 2.777, 21.626], [-2.168, 8.132, 21.613], [1.986, 5.202, 21.633], [-0.586, 5.766, 21.635], [-4.733, 8.723, 21.62], [-3.629, 3.495, 21.639], [-7.778, 6.46, 21.611], [-2.093, 10.093, 23.538], [2.06, 7.174, 23.573], [-0.517, 7.722, 23.587], [-4.648, 10.704, 23.548], [-1.795, 4.235, 23.59], [-5.963, 7.187, 23.546], [-3.197, 6.471, 23.555], [0.944, 3.506, 23.518]]}, "structure_relaxed_in_r2scan": {"lattice_angstrom": [[4.156, 5.901, 0.0], [-8.311, 5.901, 0.0], [1.131, -0.059, 43.517]], "species": ["Ge", "Ge", "Hf", "Hf", "Ge", "Ge", "Hf", "Hf", "Hf", "Hf", "Hf", "Ge", "Ge", "Ge", "Hf", "Ge", "In", "Hf", "As", "In", "As", "In", "As", "As", "Al", "As", "As", "Al", "Al", "As", "As", "In", "As", "In", "In", "Al", "Al", "Al", "As", "As", "As", "As", "As", "As", "In", "In", "In", "Al", "As", "Al", "As", "Al", "As", "As", "As", "As", "In", "In", "In", "Al", "As", "Al", "As", "Al", "As", "As", "As", "As", "In", "In", "In", "Al", "As", "Al", "As", "Al", "As", "As", "As", "As", "In", "In", "In", "Al", "Al", "Al", "As", "As", "As", "In", "In", "As", "As", "As", "In", "Ge", "Ge", "Hf", "Ge", "Ge", "Hf", "Hf", "Hf", "Hf", "Hf", "Hf", "Ge", "Ge", "Ge", "Ge", "Hf", "Ge", "Ge", "Ge", "Ge", "Hf", "Hf", "Hf", "Hf", "Hf", "Hf", "Ge", "Ge", "Ge", "Ge", "Hf", "Hf", "Ge", "Ge", "Ge", "Ge", "Hf", "Hf", "Hf", "Hf", "Hf", "Hf", "Ge", "Ge", "Ge", "Ge", "Hf", "Hf"], "cartesian_positions_angstrom": [[-6.165, 5.802, -17.997], [0.843, 5.21, -17.992], [-5.907, 8.761, -17.995], [-0.582, 0.597, -17.969], [-1.926, 2.856, -17.873], [-3.343, 8.248, -17.903], [-4.746, 3.556, -17.911], [-1.736, 5.835, -17.893], [0.788, 7.153, -16.129], [-4.362, 6.419, -16.097], [-3.221, 10.316, -16.003], [2.378, 4.859, -16.035], [-2.915, 4.106, -15.915], [-1.83, 7.921, -15.907], [-0.131, 3.657, -15.787], [-6.942, 7.239, -15.845], [-1.013, 1.066, -14.292], [-1.763, 5.982, -14.081], [-4.374, 5.148, -13.642], [-6.164, 8.826, -13.567], [-4.042, 10.472, -13.43], [0.324, 8.392, -13.443], [-0.208, 4.175, -13.11], [-1.988, 7.338, -11.639], [-4.139, 6.065, -11.397], [1.971, 7.262, -11.427], [-6.276, 7.305, -11.398], [-4.188, 11.828, -11.381], [-0.035, 5.817, -11.261], [-4.127, 4.606, -9.385], [-4.163, 10.46, -9.333], [-2.042, 8.901, -9.449], [-0.048, 4.507, -9.216], [-2.117, 2.919, -9.34], [-6.255, 8.878, -9.323], [-4.151, 5.912, -7.277], [-4.153, 11.805, -7.259], [-0.023, 5.924, -7.23], [-2.083, 7.296, -7.332], [-6.23, 7.25, -7.266], [2.067, 7.238, -7.254], [-4.156, 4.554, -5.194], [-4.156, 10.455, -5.194], [0.0, 4.554, -5.194], [-2.078, 8.852, -5.194], [2.078, 2.951, -5.194], [-2.078, 2.951, -5.194], [-4.156, 5.901, -3.117], [-2.078, 7.249, -3.117], [4.156, 5.901, -3.117], [-6.233, 7.249, -3.117], [0.0, 5.901, -3.117], [2.078, 7.249, -3.117], [-4.156, 4.554, -1.039], [-4.156, 10.455, -1.039], [0.0, 4.554, -1.039], [-2.078, 8.852, -1.039], [2.078, 2.951, -1.039], [-2.078, 2.951, -1.039], [-4.156, 5.901, 1.039], [-2.078, 7.249, 1.039], [4.156, 5.901, 1.039], [-6.233, 7.249, 1.039], [0.0, 5.901, 1.039], [2.078, 7.249, 1.039], [-4.156, 4.554, 3.117], [-4.156, 10.455, 3.117], [0.0, 4.554, 3.117], [-2.078, 8.852, 3.117], [-6.233, 8.852, 3.117], [-2.078, 2.951, 3.117], [-4.156, 5.901, 5.194], [-2.078, 7.249, 5.194], [4.156, 5.901, 5.194], [-6.233, 7.249, 5.194], [0.0, 5.901, 5.194], [2.078, 7.249, 5.194], [0.04, 4.567, 7.251], [-4.148, 4.557, 7.278], [-4.176, 10.444, 7.266], [-2.091, 8.879, 7.244], [-2.043, 2.982, 7.253], [-6.23, 8.807, 7.309], [0.038, 6.004, 9.254], [-4.166, 5.924, 9.35], [-4.111, 11.725, 9.384], [-2.087, 7.26, 9.299], [2.168, 7.25, 9.301], [-6.246, 7.251, 9.416], [-1.84, 3.077, 11.243], [-2.093, 8.963, 11.266], [0.042, 4.9, 11.369], [-4.066, 4.546, 11.428], [-4.119, 10.596, 11.621], [1.684, 2.781, 11.678], [-5.055, 5.905, 13.721], [-2.043, 7.992, 13.779], [-7.78, 6.395, 13.774], [-0.952, 2.758, 13.815], [2.085, 5.193, 13.889], [-4.672, 8.756, 13.882], [-0.529, 5.658, 13.943], [-3.675, 3.534, 13.937], [-2.043, 10.14, 15.75], [-3.223, 6.458, 15.781], [0.965, 3.544, 15.821], [-5.975, 7.183, 15.759], [-4.639, 10.69, 15.797], [-0.496, 7.692, 15.803], [-1.835, 4.204, 15.815], [2.068, 7.133, 15.868], [-5.021, 5.734, 17.752], [-0.845, 2.779, 17.761], [-2.185, 8.172, 17.721], [1.963, 5.184, 17.807], [-0.624, 5.761, 17.738], [-4.774, 8.704, 17.742], [-3.63, 3.472, 17.736], [-7.784, 6.425, 17.766], [-2.056, 10.102, 19.72], [2.097, 7.16, 19.731], [-0.492, 7.713, 19.708], [-4.643, 10.66, 19.701], [-1.829, 4.232, 19.711], [-5.971, 7.177, 19.698], [-3.194, 6.502, 19.686], [0.946, 3.528, 19.736], [-4.993, 5.73, 21.656], [-0.859, 2.786, 21.666], [-2.183, 8.141, 21.658], [1.972, 5.212, 21.677], [-0.613, 5.759, 21.653], [-4.77, 8.709, 21.648], [-3.631, 3.464, 21.666], [-7.777, 6.432, 21.647], [-2.056, 10.09, 23.614], [2.108, 7.178, 23.633], [-0.491, 7.699, 23.645], [-4.634, 10.676, 23.587], [-1.812, 4.23, 23.629], [-5.984, 7.182, 23.595], [-3.204, 6.492, 23.634], [0.944, 3.528, 23.592]]}}], "notes_on_the_results": {"notes": ["in cell 1 the two interfaces together are rich in the semiconductor's anions, as the search could choose among a face's endings and add atoms; a real contact with fewer to draw on could have another barrier", "the search could add or remove atoms at the chemical potentials given, as if from a reservoir, and the interface energy includes what that gained; had the two crystals been their only source, with pure elements left over or the alloy's proportions shifted, the same cells would give 1.24 J/m², or less if those elements reacted in turn"]}, "run_times": ["structure search with the learned potential PET-MAD, 2 runs (143 to 172 atoms): 600 to 731 s each on 16 vCPUs (AMD EPYC).", "r²SCAN relaxation of a contact's cell in our DFT code (172 atoms): 172 s on 32 vCPUs (AMD EPYC).", "r²SCAN single point of a contact's cell in our DFT code, 2 runs (143 to 172 atoms): 110 to 173 s each on 32 vCPUs (AMD EPYC).", "r²SCAN single point of the bulk semiconductor in our DFT code (4 atoms): 5 s on 16 vCPUs (AMD EPYC).", "r²SCAN single points of the bulk references in our DFT code, 3 runs (1 to 4 atoms): 6 to 9 s each on 8 vCPUs (AMD EPYC, Intel Xeon).", "r²SCAN single points of the bulk references in our DFT code, 4 runs (1 to 8 atoms): 3 to 8 s each on 16 vCPUs (AMD EPYC).", "r²SCAN relaxation of a contact's cell in our DFT code (143 atoms): 275 s on 16 vCPUs (Intel Xeon)."]}